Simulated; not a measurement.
{"formula": "CsBa2NpO5", "space_group": "Immm", "property": "orbital make-up of the electronic states", "method": {"name": "r²SCAN+U (U = 1 eV on Np), with Löwdin's projections of the states", "program": "dft", "known_error": "We haven't tested it with a U on an f shell, and without a U another choice of orbitals often changes a share by 10 to 60% of itself, and typically moves a centre by 0.1 eV, or by 0.3 for an early metal's d and 0.7 for a metal's p."}, "notes": ["The DFT code projects the states on free atoms' orbitals, made orthogonal by Löwdin's method, and our own script averages over energy, so counts and shares are approximate.", "A shell's centre is the mean energy of the middle 80% of its filled states, over all its element's atoms, and its marks are the means around their 10% and 90% points. Its count includes its share of the bonds, so a formally empty shell has one too.", "What a shell has below the lowest energy that is counted, as in the 2s bands of N, O and F, is left out, so its count can be short.", "Energies are from the valence-band top, and states are counted down to −12 eV, or −17 for Cs 5p and Ba 5p. A shell may have gaps between its marks, so its centre is a mean and needn't be a level. Weight in a distant band can pull a mark far out, and the centre too.", "The U lowers the filled states of the shell that it acts on and raises the empty ones, so these figures depend on its size.", "In reality the 5f states of Np are much changed by spin–orbit coupling and by correlation, which are left out, so their figures are only a rough guide.", "The shares of the highest filled and the lowest empty state are means over any states that are degenerate with them. Those within 0.3 eV can differ, since a flatter band nearby can outweigh that state.", "The rest of the states lies in shells that aren't named, such as most elements' outer s, or in no orbital, as between the atoms. Most metals' empty p shells aren't projected on, so their neighbours' counts and shares take in part of that weight.", "The empty d shell of Ba is projected on for the shares, and not for the counts.", "The empty d shell of Cs isn't projected on, so the other atoms' shares take in part of that weight.", "The d shells of Ba and Np are wide enough to take in part of the neighbours' states, so their weight in the filled states can be too high.", "These states are calculated without spin–orbit coupling, which would split Ba 5p and Cs 5p.", "The remaining notes are on the crystal's structure and ground state.", "The ground state's moments on neptunium are the spins alone, without the orbital moments that spin–orbit coupling brings. The real moments on neptunium, and their order, may be quite different, or they may vanish.", "With spin–orbit coupling a gap in r²SCAN+U is usually too narrow, so it needn't be nearer the real one than the gap without.", "r²SCAN+U can choose the wrong magnetic order, or give one to a crystal that really has none."], "caution": "The crystal's structure or ground state is in some doubt; see the notes after the results.", "structure": {"cell": {"a": 4.467, "b": 6.689, "c": 12.159}, "sites": [["Cs", "2a", 0, 0, 0], ["Ba", "4j", 0.5, 0, 0.2752], ["Np", "2c", 0.5, 0.5, 0], ["O", "2d", 0.5, 0, 0.5], ["O", "8l", 0, 0.2102, 0.3688]], "relaxed_in": "r²SCAN+U (U = 1 eV on Np)", "starting_structure": "a calculated one from the Alexandria database"}, "values": {"filled_shells": {"Cs 5p": {"electrons_per_atom": 5.9, "centre_eV": -8.79, "lower_mark_eV": -9.0, "upper_mark_eV": -8.5}, "Ba 5p": {"electrons_per_atom": 5.9, "centre_eV": -12.06, "lower_mark_eV": -12.3, "upper_mark_eV": -11.2}, "Np 6d": {"electrons_per_atom": 1.6, "centre_eV": -3.57, "lower_mark_eV": -4.9, "upper_mark_eV": -2.9}, "Np 5f": {"electrons_per_atom": 3.6, "centre_eV": -1.56, "lower_mark_eV": -3.0, "upper_mark_eV": 0.0}, "O 2p": {"electrons_per_atom": 4.9, "centre_eV": -2.65, "lower_mark_eV": -3.8, "upper_mark_eV": -1.6}}, "shares_within_0.3_eV_of_the_valence_band_top_percent": {"Np 5f": 75, "O 2p": 22, "Ba 5d": 1, "Np 6d": 1, "the rest": 2}, "shares_within_0.3_eV_of_the_conduction_band_bottom_percent": {"Np 5f": 82, "O 2p": 8, "Ba 5d": 7, "the rest": 3}, "shares_of_the_highest_filled_state_percent": {"Np 5f": 72, "O 2p": 25, "Np 6d": 1, "Ba 5d": 1, "the rest": 1}, "shares_of_the_lowest_empty_state_percent": {"Np 5f": 89, "O 2p": 6, "Ba 5d": 4, "the rest": 1}}, "ground_state": {"method": "r²SCAN+U", "program": "dft", "energy_above_hull_meV_per_atom": 0, "magnetic_order": "antiferromagnetic"}, "notes_on_the_results": {"notes": ["The highest energy at which Cs 5p holds most of the states is −8.46 eV, and the next band begins 3.80 eV above that. The highest energy at which Ba 5p holds most of the states is −11.71 eV, and the next band begins 2.70 eV above that.", "The remaining notes are on the crystal's structure and ground state.", "The electrons with a U may settle in several states, and this is the lowest that a search found in this cell."]}, "run_times": {"this_property": ["r²SCAN+U single point with density of states, 2 runs (18 atoms, 75 k-points, 700-point k-mesh for the density of states, spin-polarised): 1.8 to 1.9 min each on 16 vCPUs (Intel Xeon).", "Of these, the runs added for the analysis of the shells (methods run: r²SCAN+U) used 31 vCPU-minutes.", "Of these, the runs added for the analysis of the band edges (methods run: r²SCAN+U) used 29 vCPU-minutes.", "A calculation may also rest on runs that weren't added for it."]}}